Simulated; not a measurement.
{"formula": "PbSeO4", "space_group": "P2_1/c", "property": "band gap under pressure", "method": {"name": "r²SCAN, from cells of slightly less and more volume with the shape and atoms relaxed, at 0 K", "program": "dft", "known_error": "In our tests of r²SCAN on nine mostly stiff crystals without moments, the gap's dE/d ln V was on average 1.0 eV from the measured one and its dE/dP 7 meV per GPa, though a soft crystal's error per GPa can be many times that."}, "notes": ["The slopes leave out spin–orbit coupling, which can change them.", "The remaining notes are on the crystal's structure and ground state.", "The gap in r²SCAN is typically 20 to 30% too narrow, by our tests.", "With spin–orbit coupling a gap in r²SCAN is usually too narrow, so it needn't be nearer the real one than the gap without."], "caution": "Some of these results are doubtful; see the notes after them.", "values": {"gap_slope_with_pressure_meV_per_GPa": 0.2, "gap_slope_with_log_volume_eV": -0.01, "least_direct_gap_slope_with_log_volume_eV": -0.28, "hydrostatic_bulk_modulus_GPa": 56.1}, "structure": {"cell": {"a": 6.972, "b": 7.429, "c": 8.79, "beta": 127.31}, "sites": [["Pb", "4e", 0.1887, 0.1474, 0.285], ["Se", "4e", 0.3147, 0.6639, 0.1957], ["O", "4e", 0.136, 0.6582, 0.6193], ["O", "4e", 0.1883, 0.5039, 0.2359], ["O", "4e", 0.3462, 0.609, 0.0285], ["O", "4e", 0.4063, 0.207, 0.1178]], "relaxed_in": "r²SCAN", "starting_structure": "a measured one from the Crystallography Open Database"}, "ground_state": {"method": "r²SCAN", "program": "dft", "energy_above_hull_meV_per_atom": 0, "band_gap_eV": 4.07, "band_gap_with_spin_orbit_eV": 3.82, "magnetic_order": "none"}, "notes_on_the_results": {"notes": ["With 2% less and more volume (steps of 0.02 in ln V), and the shape and atoms relaxed, the pressure changes by +1.19 and −1.05 GPa, which is a bulk modulus of 56.1 GPa. Each 1% of volume changes a by 0.30%, b by 0.31% and c by 0.20%, and the angles too.", "The r²SCAN gap changes by −2 meV when squeezed and by −2 meV when stretched, so dE/d ln V is −0.01 eV and dE/dP is 0.2 meV per GPa. The two sides differ, so that slope is rough.", "The least direct gap changes by +4 meV when squeezed and by −7 meV when stretched, so its dE/d ln V is −0.28 eV and its dE/dP is 5.1 meV per GPa.", "A slope of under 1 eV in the volume is within the method's error, so even its sign is unsure."]}, "run_times": {"this_property": ["r²SCAN relaxation in a fixed cell, 7 runs (24 atoms, 120 k-points): from 13 s (1 step) to 41 s (6 steps) on 16 vCPUs, summing to 3.6 min.", "r²SCAN single point with band energies, 3 runs (24 atoms): from 11 s (30 k-points, bands at 51 k-points) to 12 s (36 k-points, bands at 51 k-points) on 16 vCPUs (AMD EPYC), summing to 34 s.", "Together these used 66 vCPU-minutes."]}}